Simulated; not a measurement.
{"material": "amorphous Ge₀.₆Ba₀.₄O₁.₆ on 4H-SiC", "family": "amorphous insulators on GaN and silicon carbide", "design": {"channel": "4H-SiC", "host": "Ge", "guest": "Ba", "share": 0.4, "nitrogen": 0}, "what": "one periodic stack of amorphous Ge₀.₆Ba₀.₄O₁.₆ and 4H-SiC(0001), with two interfaces", "formula": "Ba15C120Ge23H24O73Si120", "method": "Quenched from the melt with the learned potential PET-MAD, and partly relaxed in r²SCAN with the channel's inner planes held. The barriers use this stack's line-up, HSE06 edges for the channel, and dielectric-dependent PBE0 edges for the vibrating glass. The channel is two mirrored halves, whose backs are capped with hydrogen and face each other across a gap.", "check_against_measurements": {"summary": "Barriers for holes were compared with 18 photoemission values from three groups, mostly of simple oxides on GaN. A change of insulator within one group's values was 0.63 eV off, against 1.03 eV for predicting no change, but among the metal oxides alone it was hardly better than predicting no change. Barriers for electrons failed the same check (1.6 eV off, no better than no change), and oxynitrides, the interface's own dipole and the other properties are unchecked.", "properties": {"barrier for holes": {"bar": "missed, with an error in a change of 0.63 eV, where 0.5 was allowed and predicting no change gives 1.03", "least_change_taken_as_resolved": "0.65 eV"}}, "failed": {"barrier for electrons": "an error in a change of 1.63 eV, against a bar of 0.50 and 1.60 for predicting no change"}}, "known_limit": "Against 12 measured cases on GaN and SiC, ten of this method's conduction edges were within about 0.8 eV, as often high as low. MgO's was about 3 eV too low, and that of an oxide of Al and Ti 1.5 eV too high. So a change in the barrier for electrons between insulators was no better than predicting none.", "caveats": ["By our own rule, a cell is partly crystallised if its cations' strongest Bragg peak is over half a perfect crystal's. Glassy ones have 0.15 to 0.4 of it, and some lie between.", "The hybrid's gaps of these glasses can miss those of real films by about 2 eV either way. Silica's is 9.9 eV against a measured 8.9 (Afanas'ev and Stesmans, 2000), and MgO's barriers on GaN are 2.3 eV for holes and 0.1 for electrons, against a measured 1.2 and 2.8 (Supardan and colleagues, 2019)."], "quench_ps": 13.8, "partly_crystallised": false, "strongest_bragg_peak_of_the_cations": 0.293, "barriers_ev": {"electrons": 0.262, "holes": 2.659}, "r2scan_gap_at_one_k_point_ev": 1.209, "largest_force_left_ev_angstrom": 0.567, "structure_from_learned_potential": {"lattice_angstrom": [[9.228, 5.328, 0.0], [-9.228, 5.328, 0.0], [0.0, 0.0, 48.772]], "sites_fractional": [["Si", 0.996, 0.4993, 0.5622], ["Si", 0.1679, 0.8358, 0.5637], ["Si", 0.0044, 0.0099, 0.5652], ["Si", 0.1632, 0.3364, 0.5623], ["Si", 0.3291, 0.6605, 0.5647], ["Si", 0.3335, 0.1686, 0.5615], ["Si", 0.5005, 0.5017, 0.5615], ["Si", 0.6669, 0.8345, 0.5612], ["Si", 0.4984, 0.003, 0.5607], ["Si", 0.6658, 0.3365, 0.5606], ["Si", 0.8342, 0.6702, 0.5609], ["Si", 0.8321, 0.1744, 0.5626], ["C", 0.1663, 0.6662, 0.5503], ["C", 0.3324, 0.0021, 0.5485], ["C", 0.1672, 0.1707, 0.55], ["C", 0.3326, 0.4998, 0.5496], ["C", 0.4966, 0.8318, 0.5506], ["C", 0.4988, 0.3358, 0.5484], ["C", 0.6662, 0.6683, 0.5482], ["C", 0.8344, 0.0049, 0.5508], ["C", 0.6658, 0.1691, 0.5481], ["C", 0.8325, 0.503, 0.5486], ["C", 0.0008, 0.8399, 0.5503], ["C", 0.9986, 0.3352, 0.5485], ["Si", 0.1669, 0.6665, 0.5112], ["Si", 0.3328, 0.0002, 0.5103], ["Si", 0.1664, 0.1669, 0.5108], ["Si", 0.3328, 0.4999, 0.5107], ["Si", 0.4986, 0.8324, 0.5109], ["Si", 0.4995, 0.3336, 0.51], ["Si", 0.6666, 0.6668, 0.5099], ["Si", 0.8341, 0.001, 0.5111], ["Si", 0.6668, 0.1671, 0.51], ["Si", 0.8335, 0.5006, 0.5101], ["Si", 0.0005, 0.8353, 0.5111], ["Si", 0.9997, 0.3336, 0.5103], ["C", 0.1667, 0.5, 0.4975], ["C", 0.3333, 0.8333, 0.4975], ["C", 0.1667, 1.0, 0.4975], ["C", 0.3333, 0.3333, 0.4975], ["C", 0.5, 0.6667, 0.4975], ["C", 0.5, 0.1667, 0.4975], ["C", 0.6667, 0.5, 0.4975], ["C", 0.8333, 0.8333, 0.4975], ["C", 0.6667, 1.0, 0.4975], ["C", 0.8333, 0.3333, 0.4975], ["C", 0.0, 0.6667, 0.4975], ["C", 0.0, 0.1667, 0.4975], ["Si", 0.1667, 0.5, 0.4586], ["Si", 0.3333, 0.8333, 0.4586], ["Si", 0.1667, 1.0, 0.4586], ["Si", 0.3333, 0.3333, 0.4586], ["Si", 0.5, 0.6667, 0.4586], ["Si", 0.5, 0.1667, 0.4586], ["Si", 0.6667, 0.5, 0.4586], ["Si", 0.8333, 0.8333, 0.4586], ["Si", 0.6667, 1.0, 0.4586], ["Si", 0.8333, 0.3333, 0.4586], ["Si", 0.0, 0.6667, 0.4586], ["Si", 0.0, 0.1667, 0.4586], ["C", 0.1667, 0.6667, 0.4457], ["C", 0.3333, 0.0, 0.4457], ["C", 0.1667, 0.1667, 0.4457], ["C", 0.3333, 0.5, 0.4457], ["C", 0.5, 0.8333, 0.4457], ["C", 0.5, 0.3333, 0.4457], ["C", 0.6667, 0.6667, 0.4457], ["C", 0.8333, 0.0, 0.4457], ["C", 0.6667, 0.1667, 0.4457], ["C", 0.8333, 0.5, 0.4457], ["C", 0.0, 0.8333, 0.4457], ["C", 0.0, 0.3333, 0.4457], ["Si", 0.1667, 0.6667, 0.407], ["Si", 0.3333, 0.0, 0.407], ["Si", 0.1667, 0.1667, 0.407], ["Si", 0.3333, 0.5, 0.407], ["Si", 0.5, 0.8333, 0.407], ["Si", 0.5, 0.3333, 0.407], ["Si", 0.6667, 0.6667, 0.407], ["Si", 0.8333, 0.0, 0.407], ["Si", 0.6667, 0.1667, 0.407], ["Si", 0.8333, 0.5, 0.407], ["Si", 0.0, 0.8333, 0.407], ["Si", 0.0, 0.3333, 0.407], ["C", 1.0, 0.5, 0.3942], ["C", 0.1667, 0.8333, 0.3942], ["C", 0.0, 0.0, 0.3942], ["C", 0.1667, 0.3333, 0.3942], ["C", 0.3333, 0.6667, 0.3942], ["C", 0.3333, 0.1667, 0.3942], ["C", 0.5, 0.5, 0.3942], ["C", 0.6667, 0.8333, 0.3942], ["C", 0.5, 1.0, 0.3942], ["C", 0.6667, 0.3333, 0.3942], ["C", 0.8333, 0.6667, 0.3942], ["C", 0.8333, 0.1667, 0.3942], ["Si", 1.0, 0.5, 0.3554], ["Si", 0.1667, 0.8333, 0.3554], ["Si", 0.0, 0.0, 0.3554], ["Si", 0.1667, 0.3333, 0.3554], ["Si", 0.3333, 0.6667, 0.3554], ["Si", 0.3333, 0.1667, 0.3554], ["Si", 0.5, 0.5, 0.3554], ["Si", 0.6667, 0.8333, 0.3554], ["Si", 0.5, 1.0, 0.3554], ["Si", 0.6667, 0.3333, 0.3554], ["Si", 0.8333, 0.6667, 0.3554], ["Si", 0.8333, 0.1667, 0.3554], ["C", 0.1667, 0.6667, 0.3425], ["C", 0.3333, 0.0, 0.3425], ["C", 0.1667, 0.1667, 0.3425], ["C", 0.3333, 0.5, 0.3425], ["C", 0.5, 0.8333, 0.3425], ["C", 0.5, 0.3333, 0.3425], ["C", 0.6667, 0.6667, 0.3425], ["C", 0.8333, 0.0, 0.3425], ["C", 0.6667, 0.1667, 0.3425], ["C", 0.8333, 0.5, 0.3425], ["C", 0.0, 0.8333, 0.3425], ["C", 0.0, 0.3333, 0.3425], ["H", 0.1667, 0.6667, 0.3205], ["H", 0.3333, 0.0, 0.3205], ["H", 0.1667, 0.1667, 0.3205], ["H", 0.3333, 0.5, 0.3205], ["H", 0.5, 0.8333, 0.3205], ["H", 0.5, 0.3333, 0.3205], ["H", 0.6667, 0.6667, 0.3205], ["H", 0.8333, 0.0, 0.3205], ["H", 0.6667, 0.1667, 0.3205], ["H", 0.8333, 0.5, 0.3205], ["H", 0.0, 0.8333, 0.3205], ["H", 0.0, 0.3333, 0.3205], ["Si", 0.0056, 0.5018, 0.9979], ["Si", 0.1641, 0.8341, 0.9985], ["Si", 0.0022, 0.9989, 0.0016], ["Si", 0.156, 0.3251, 0.9985], ["Si", 0.3329, 0.6695, 0.0074], ["Si", 0.339, 0.171, 0.9993], ["Si", 0.5022, 0.5032, 0.0006], ["Si", 0.6697, 0.835, 0.9996], ["Si", 0.4987, 0.0022, 0.9968], ["Si", 0.6722, 0.3379, 0.0013], ["Si", 0.8356, 0.6734, 0.9994], ["Si", 0.8331, 0.1716, 0.0006], ["C", 0.1672, 0.6693, 0.0133], ["C", 0.3334, 0.0021, 0.0117], ["C", 0.1704, 0.1686, 0.0123], ["C", 0.3294, 0.4976, 0.011], ["C", 0.5025, 0.836, 0.012], ["C", 0.5025, 0.337, 0.0133], ["C", 0.6662, 0.6683, 0.0131], ["C", 0.8339, 0.0022, 0.0129], ["C", 0.6646, 0.1669, 0.0127], ["C", 0.8392, 0.5057, 0.012], ["C", 0.0005, 0.8336, 0.014], ["C", 0.0008, 0.3352, 0.0134], ["Si", 0.1657, 0.6671, 0.0522], ["Si", 0.3333, 0.0009, 0.0507], ["Si", 0.1673, 0.1667, 0.0513], ["Si", 0.332, 0.4985, 0.0519], ["Si", 0.5013, 0.8351, 0.0519], ["Si", 0.5006, 0.3336, 0.0518], ["Si", 0.6673, 0.667, 0.0517], ["Si", 0.8334, 0.0002, 0.0516], ["Si", 0.6659, 0.1666, 0.0513], ["Si", 0.8349, 0.5012, 0.051], ["Si", 0.0002, 0.8332, 0.0518], ["Si", 0.9999, 0.3336, 0.0515], ["C", 0.1667, 0.5, 0.0644], ["C", 0.3333, 0.8333, 0.0644], ["C", 0.1667, 1.0, 0.0644], ["C", 0.3333, 0.3333, 0.0644], ["C", 0.5, 0.6667, 0.0644], ["C", 0.5, 0.1667, 0.0644], ["C", 0.6667, 0.5, 0.0644], ["C", 0.8333, 0.8333, 0.0644], ["C", 0.6667, 1.0, 0.0644], ["C", 0.8333, 0.3333, 0.0644], ["C", 0.0, 0.6667, 0.0644], ["C", 0.0, 0.1667, 0.0644], ["Si", 0.1667, 0.5, 0.1033], ["Si", 0.3333, 0.8333, 0.1033], ["Si", 0.1667, 1.0, 0.1033], ["Si", 0.3333, 0.3333, 0.1033], ["Si", 0.5, 0.6667, 0.1033], ["Si", 0.5, 0.1667, 0.1033], ["Si", 0.6667, 0.5, 0.1033], ["Si", 0.8333, 0.8333, 0.1033], ["Si", 0.6667, 1.0, 0.1033], ["Si", 0.8333, 0.3333, 0.1033], ["Si", 0.0, 0.6667, 0.1033], ["Si", 0.0, 0.1667, 0.1033], ["C", 0.1667, 0.6667, 0.1162], ["C", 0.3333, 0.0, 0.1162], ["C", 0.1667, 0.1667, 0.1162], ["C", 0.3333, 0.5, 0.1162], ["C", 0.5, 0.8333, 0.1162], ["C", 0.5, 0.3333, 0.1162], ["C", 0.6667, 0.6667, 0.1162], ["C", 0.8333, 0.0, 0.1162], ["C", 0.6667, 0.1667, 0.1162], ["C", 0.8333, 0.5, 0.1162], ["C", 0.0, 0.8333, 0.1162], ["C", 0.0, 0.3333, 0.1162], ["Si", 0.1667, 0.6667, 0.1549], ["Si", 0.3333, 0.0, 0.1549], ["Si", 0.1667, 0.1667, 0.1549], ["Si", 0.3333, 0.5, 0.1549], ["Si", 0.5, 0.8333, 0.1549], ["Si", 0.5, 0.3333, 0.1549], ["Si", 0.6667, 0.6667, 0.1549], ["Si", 0.8333, 0.0, 0.1549], ["Si", 0.6667, 0.1667, 0.1549], ["Si", 0.8333, 0.5, 0.1549], ["Si", 0.0, 0.8333, 0.1549], ["Si", 0.0, 0.3333, 0.1549], ["C", 1.0, 0.5, 0.1677], ["C", 0.1667, 0.8333, 0.1677], ["C", 0.0, 0.0, 0.1677], ["C", 0.1667, 0.3333, 0.1677], ["C", 0.3333, 0.6667, 0.1677], ["C", 0.3333, 0.1667, 0.1677], ["C", 0.5, 0.5, 0.1677], ["C", 0.6667, 0.8333, 0.1677], ["C", 0.5, 1.0, 0.1677], ["C", 0.6667, 0.3333, 0.1677], ["C", 0.8333, 0.6667, 0.1677], ["C", 0.8333, 0.1667, 0.1677], ["Si", 1.0, 0.5, 0.2065], ["Si", 0.1667, 0.8333, 0.2065], ["Si", 0.0, 0.0, 0.2065], ["Si", 0.1667, 0.3333, 0.2065], ["Si", 0.3333, 0.6667, 0.2065], ["Si", 0.3333, 0.1667, 0.2065], ["Si", 0.5, 0.5, 0.2065], ["Si", 0.6667, 0.8333, 0.2065], ["Si", 0.5, 1.0, 0.2065], ["Si", 0.6667, 0.3333, 0.2065], ["Si", 0.8333, 0.6667, 0.2065], ["Si", 0.8333, 0.1667, 0.2065], ["C", 0.1667, 0.6667, 0.2194], ["C", 0.3333, 0.0, 0.2194], ["C", 0.1667, 0.1667, 0.2194], ["C", 0.3333, 0.5, 0.2194], ["C", 0.5, 0.8333, 0.2194], ["C", 0.5, 0.3333, 0.2194], ["C", 0.6667, 0.6667, 0.2194], ["C", 0.8333, 0.0, 0.2194], ["C", 0.6667, 0.1667, 0.2194], ["C", 0.8333, 0.5, 0.2194], ["C", 0.0, 0.8333, 0.2194], ["C", 0.0, 0.3333, 0.2194], ["H", 0.1667, 0.6667, 0.2414], ["H", 0.3333, 0.0, 0.2414], ["H", 0.1667, 0.1667, 0.2414], ["H", 0.3333, 0.5, 0.2414], ["H", 0.5, 0.8333, 0.2414], ["H", 0.5, 0.3333, 0.2414], ["H", 0.6667, 0.6667, 0.2414], ["H", 0.8333, 0.0, 0.2414], ["H", 0.6667, 0.1667, 0.2414], ["H", 0.8333, 0.5, 0.2414], ["H", 0.0, 0.8333, 0.2414], ["H", 0.0, 0.3333, 0.2414], ["O", 0.3782, 0.6297, 0.6525], ["O", 0.8581, 0.8003, 0.9179], ["Ba", 0.0253, 0.7619, 0.6357], ["Ge", 0.8754, 0.6358, 0.7924], ["Ge", 0.9431, 0.3455, 0.6203], ["O", 0.816, 0.3637, 0.6415], ["Ge", 0.8322, 0.4858, 0.841], ["O", 0.0014, 0.9942, 0.9683], ["Ge", 0.5987, 0.3088, 0.8906], ["Ba", 0.299, 0.9525, 0.9281], ["Ba", 0.6245, 0.9591, 0.8947], ["Ge", 0.0926, 0.1656, 0.6283], ["O", 0.6964, 0.2248, 0.8957], ["O", 0.9493, 0.1955, 0.6399], ["O", 0.9069, 0.3838, 0.6988], ["O", 0.0419, 0.5145, 0.7473], ["O", 0.2023, 0.629, 0.6994], ["Ba", 0.6431, 0.9767, 0.6342], ["O", 0.102, 0.4859, 0.6382], ["O", 0.9804, 0.5811, 0.8101], ["O", 0.7598, 0.3011, 0.8298], ["O", 0.4952, 0.4933, 0.9664], ["O", 0.5497, 0.1219, 0.7868], ["O", 0.97, 0.5222, 0.8642], ["Ge", 0.2939, 0.1751, 0.8282], ["O", 0.1479, 0.3412, 0.596], ["O", 0.7029, 0.7016, 0.644], ["O", 0.5522, 0.9958, 0.8388], ["O", 0.019, 0.0364, 0.5989], ["O", 0.1825, 0.1399, 0.8575], ["O", 0.8637, 0.0358, 0.9302], ["O", 0.6717, 0.3521, 0.9675], ["O", 0.4097, 0.1808, 0.8924], ["O", 0.6518, 0.3296, 0.594], ["Ba", 0.211, 0.782, 0.8524], ["O", 0.3531, 0.7686, 0.8977], ["O", 0.3143, 0.7574, 0.7659], ["Ba", 0.5429, 0.5808, 0.8521], ["O", 0.074, 0.8453, 0.8853], ["O", 0.3088, 0.5097, 0.7379], ["O", 0.8307, 0.6959, 0.9664], ["O", 0.9678, 0.7985, 0.7716], ["O", 0.2176, 0.0205, 0.8097], ["O", 0.5149, 0.5151, 0.5958], ["Ge", 0.3543, 0.4542, 0.7942], ["O", 0.5047, 0.0207, 0.5943], ["Ge", 0.9792, 0.9356, 0.8925], ["Ge", 0.7533, 0.3161, 0.6745], ["O", 0.1486, 0.8163, 0.9664], ["O", 0.0274, 0.5091, 0.9656], ["Ge", 0.2179, 0.5738, 0.76], ["O", 0.5924, 0.4126, 0.92], ["O", 0.5007, 0.6223, 0.801], ["O", 0.6485, 0.3787, 0.6884], ["O", 0.6819, 0.02, 0.7335], ["O", 0.3288, 0.4042, 0.89], ["O", 0.8677, 0.9739, 0.8728], ["Ba", 0.9257, 0.083, 0.6996], ["O", 0.7799, 0.7874, 0.7241], ["O", 0.4928, 0.9914, 0.9645], ["Ge", 0.5645, 0.0008, 0.7073], ["O", 0.1728, 0.841, 0.5959], ["Ge", 0.3203, 0.7328, 0.6723], ["Ba", 0.567, 0.5936, 0.6886], ["O", 0.4987, 0.8342, 0.689], ["Ge", 0.0289, 0.5522, 0.7126], ["Ba", 0.91, 0.5696, 0.9257], ["Ge", 0.2605, 0.4976, 0.6251], ["Ba", 0.5833, 0.8846, 0.7796], ["Ge", 0.5787, 0.1513, 0.8221], ["O", 0.9736, 0.4843, 0.595], ["O", 0.3476, 0.1738, 0.5955], ["Ba", 0.9613, 0.2665, 0.8657], ["O", 0.694, 0.1272, 0.682], ["O", 0.3152, 0.3533, 0.8249], ["Ba", 0.3417, 0.1465, 0.6763], ["O", 0.3319, 0.638, 0.5983], ["O", 0.1963, 0.4669, 0.7894], ["O", 0.0857, 0.0467, 0.6542], ["O", 0.5211, 0.1564, 0.6426], ["O", 0.1359, 0.3039, 0.9648], ["O", 0.261, 0.3362, 0.6392], ["O", 0.4346, 0.3546, 0.7167], ["Ge", 0.8441, 0.8724, 0.9494], ["O", 0.4755, 0.2268, 0.8365], ["O", 0.1392, 0.1763, 0.7303], ["Ge", 0.2965, 0.3356, 0.7375], ["Ge", 0.8664, 0.7114, 0.7399], ["Ge", 0.5238, 0.3553, 0.9528], ["Ba", 0.256, 0.972, 0.7617], ["Ge", 0.266, 0.2212, 0.8887], ["O", 0.6862, 0.4581, 0.8683], ["Ge", 0.6693, 0.6663, 0.6101], ["O", 0.821, 0.6678, 0.5947], ["O", 0.9704, 0.6823, 0.7148], ["O", 0.0164, 0.3362, 0.9168], ["Ge", 0.5036, 0.1767, 0.6089], ["O", 0.677, 0.8334, 0.966], ["O", 0.1257, 0.0997, 0.9104], ["Ba", 0.6288, 0.2949, 0.7425], ["O", 0.8282, 0.1912, 0.5959], ["O", 0.3654, 0.1957, 0.9646], ["O", 0.7608, 0.5925, 0.8221], ["O", 0.3617, 0.328, 0.7715], ["Ba", 0.2825, 0.5494, 0.928], ["O", 0.4369, 0.0466, 0.7175], ["O", 0.2744, 0.852, 0.6598], ["Ge", 0.9687, 0.2142, 0.9434], ["O", 0.8367, 0.1926, 0.9678], ["O", 0.7661, 0.5536, 0.7622], ["O", 0.6676, 0.8197, 0.5951]]}, "structure_after_r2scan": {"lattice_angstrom": [[9.228, 5.328, 0.0], [-9.228, 5.328, 0.0], [0.0, 0.0, 48.772]], "sites_fractional": [["Si", 0.9956, 0.4974, 0.5619], ["Si", 0.1668, 0.834, 0.5636], ["Si", 0.0043, 0.0077, 0.5645], ["Si", 0.1629, 0.3359, 0.5612], ["Si", 0.3293, 0.6594, 0.5644], ["Si", 0.333, 0.1673, 0.5612], ["Si", 0.5001, 0.5004, 0.5613], ["Si", 0.667, 0.8327, 0.5614], ["Si", 0.4981, 0.0023, 0.5609], ["Si", 0.6653, 0.3351, 0.5606], ["Si", 0.8341, 0.6689, 0.5604], ["Si", 0.8317, 0.1718, 0.5618], ["C", 0.1659, 0.6649, 0.5504], ["C", 0.3316, 0.0003, 0.5486], ["C", 0.1671, 0.1698, 0.5497], ["C", 0.3329, 0.499, 0.5492], ["C", 0.4972, 0.8316, 0.5509], ["C", 0.4987, 0.3347, 0.5484], ["C", 0.6659, 0.6671, 0.5482], ["C", 0.8339, 0.0028, 0.5506], ["C", 0.6655, 0.1679, 0.5482], ["C", 0.8324, 0.5015, 0.5486], ["C", 0.0007, 0.8382, 0.5501], ["C", 0.9976, 0.3336, 0.5481], ["Si", 0.1667, 0.6662, 0.5112], ["Si", 0.3327, 0.9997, 0.5103], ["Si", 0.1666, 0.1668, 0.5106], ["Si", 0.333, 0.4998, 0.5105], ["Si", 0.4987, 0.8325, 0.511], ["Si", 0.4995, 0.3335, 0.51], ["Si", 0.6664, 0.6666, 0.5099], ["Si", 0.8339, 0.0005, 0.511], ["Si", 0.6666, 0.1669, 0.51], ["Si", 0.8333, 0.5001, 0.5101], ["Si", 0.0004, 0.8349, 0.511], ["Si", 0.9994, 0.3334, 0.51], ["C", 0.1667, 0.5, 0.4975], ["C", 0.3333, 0.8333, 0.4975], ["C", 0.1667, 1.0, 0.4975], ["C", 0.3333, 0.3333, 0.4975], ["C", 0.5, 0.6667, 0.4975], ["C", 0.5, 0.1667, 0.4975], ["C", 0.6667, 0.5, 0.4975], ["C", 0.8333, 0.8333, 0.4975], ["C", 0.6667, 1.0, 0.4975], ["C", 0.8333, 0.3333, 0.4975], ["C", 0.0, 0.6667, 0.4975], ["C", 0.0, 0.1667, 0.4975], ["Si", 0.1667, 0.5, 0.4586], ["Si", 0.3333, 0.8333, 0.4586], ["Si", 0.1667, 1.0, 0.4586], ["Si", 0.3333, 0.3333, 0.4586], ["Si", 0.5, 0.6667, 0.4586], ["Si", 0.5, 0.1667, 0.4586], ["Si", 0.6667, 0.5, 0.4586], ["Si", 0.8333, 0.8333, 0.4586], ["Si", 0.6667, 1.0, 0.4586], ["Si", 0.8333, 0.3333, 0.4586], ["Si", 0.0, 0.6667, 0.4586], ["Si", 0.0, 0.1667, 0.4586], ["C", 0.1667, 0.6667, 0.4457], ["C", 0.3333, 0.0, 0.4457], ["C", 0.1667, 0.1667, 0.4457], ["C", 0.3333, 0.5, 0.4457], ["C", 0.5, 0.8333, 0.4457], ["C", 0.5, 0.3333, 0.4457], ["C", 0.6667, 0.6667, 0.4457], ["C", 0.8333, 0.0, 0.4457], ["C", 0.6667, 0.1667, 0.4457], ["C", 0.8333, 0.5, 0.4457], ["C", 0.0, 0.8333, 0.4457], ["C", 0.0, 0.3333, 0.4457], ["Si", 0.1667, 0.6667, 0.407], ["Si", 0.3333, 0.0, 0.407], ["Si", 0.1667, 0.1667, 0.407], ["Si", 0.3333, 0.5, 0.407], ["Si", 0.5, 0.8333, 0.407], ["Si", 0.5, 0.3333, 0.407], ["Si", 0.6667, 0.6667, 0.407], ["Si", 0.8333, 0.0, 0.407], ["Si", 0.6667, 0.1667, 0.407], ["Si", 0.8333, 0.5, 0.407], ["Si", 0.0, 0.8333, 0.407], ["Si", 0.0, 0.3333, 0.407], ["C", 1.0, 0.5, 0.3942], ["C", 0.1667, 0.8333, 0.3942], ["C", 0.0, 0.0, 0.3942], ["C", 0.1667, 0.3333, 0.3942], ["C", 0.3333, 0.6667, 0.3942], ["C", 0.3333, 0.1667, 0.3942], ["C", 0.5, 0.5, 0.3942], ["C", 0.6667, 0.8333, 0.3942], ["C", 0.5, 1.0, 0.3942], ["C", 0.6667, 0.3333, 0.3942], ["C", 0.8333, 0.6667, 0.3942], ["C", 0.8333, 0.1667, 0.3942], ["Si", 1.0, 0.5, 0.3554], ["Si", 0.1667, 0.8333, 0.3554], ["Si", 0.0, 0.0, 0.3554], ["Si", 0.1667, 0.3333, 0.3554], ["Si", 0.3333, 0.6667, 0.3554], ["Si", 0.3333, 0.1667, 0.3554], ["Si", 0.5, 0.5, 0.3554], ["Si", 0.6667, 0.8333, 0.3554], ["Si", 0.5, 1.0, 0.3554], ["Si", 0.6667, 0.3333, 0.3554], ["Si", 0.8333, 0.6667, 0.3554], ["Si", 0.8333, 0.1667, 0.3554], ["C", 0.1667, 0.6667, 0.3425], ["C", 0.3333, 0.0, 0.3425], ["C", 0.1667, 0.1667, 0.3425], ["C", 0.3333, 0.5, 0.3425], ["C", 0.5, 0.8333, 0.3425], ["C", 0.5, 0.3333, 0.3425], ["C", 0.6667, 0.6667, 0.3425], ["C", 0.8333, 0.0, 0.3425], ["C", 0.6667, 0.1667, 0.3425], ["C", 0.8333, 0.5, 0.3425], ["C", 0.0, 0.8333, 0.3425], ["C", 0.0, 0.3333, 0.3425], ["H", 0.1667, 0.6667, 0.3205], ["H", 0.3333, 0.0, 0.3205], ["H", 0.1667, 0.1667, 0.3205], ["H", 0.3333, 0.5, 0.3205], ["H", 0.5, 0.8333, 0.3205], ["H", 0.5, 0.3333, 0.3205], ["H", 0.6667, 0.6667, 0.3205], ["H", 0.8333, 0.0, 0.3205], ["H", 0.6667, 0.1667, 0.3205], ["H", 0.8333, 0.5, 0.3205], ["H", 0.0, 0.8333, 0.3205], ["H", 0.0, 0.3333, 0.3205], ["Si", 0.0054, 0.4997, 0.9981], ["Si", 0.1629, 0.8318, 0.9986], ["Si", 0.0007, 0.9969, 0.0013], ["Si", 0.1544, 0.3221, 0.9984], ["Si", 0.332, 0.6678, 0.0068], ["Si", 0.3375, 0.1677, 0.9992], ["Si", 0.5014, 0.5002, 1.0], ["Si", 0.6681, 0.8324, 0.9997], ["Si", 0.4974, 0.9988, 0.9971], ["Si", 0.6718, 0.3358, 0.0012], ["Si", 0.8346, 0.6709, 0.9995], ["Si", 0.8313, 0.1685, 0.0008], ["C", 0.1665, 0.6675, 0.0133], ["C", 0.3322, 0.9996, 0.0117], ["C", 0.1693, 0.1661, 0.0121], ["C", 0.3287, 0.4957, 0.0103], ["C", 0.5018, 0.8337, 0.0122], ["C", 0.5015, 0.3346, 0.013], ["C", 0.6647, 0.6654, 0.013], ["C", 0.8329, 0.0001, 0.0129], ["C", 0.6637, 0.1651, 0.0127], ["C", 0.8384, 0.5037, 0.0119], ["C", 0.9996, 0.8322, 0.0139], ["C", 0.9995, 0.3326, 0.0134], ["Si", 0.1659, 0.667, 0.0521], ["Si", 0.333, 0.0004, 0.0507], ["Si", 0.1669, 0.166, 0.0512], ["Si", 0.3319, 0.4985, 0.0518], ["Si", 0.5009, 0.8344, 0.0519], ["Si", 0.5006, 0.3334, 0.0516], ["Si", 0.6668, 0.6663, 0.0515], ["Si", 0.8332, 0.9997, 0.0515], ["Si", 0.6656, 0.1662, 0.0513], ["Si", 0.8348, 0.5009, 0.051], ["Si", 0.0001, 0.8331, 0.0517], ["Si", 0.9997, 0.333, 0.0515], ["C", 0.1667, 0.5, 0.0644], ["C", 0.3333, 0.8333, 0.0644], ["C", 0.1667, 1.0, 0.0644], ["C", 0.3333, 0.3333, 0.0644], ["C", 0.5, 0.6667, 0.0644], ["C", 0.5, 0.1667, 0.0644], ["C", 0.6667, 0.5, 0.0644], ["C", 0.8333, 0.8333, 0.0644], ["C", 0.6667, 1.0, 0.0644], ["C", 0.8333, 0.3333, 0.0644], ["C", 0.0, 0.6667, 0.0644], ["C", 0.0, 0.1667, 0.0644], ["Si", 0.1667, 0.5, 0.1033], ["Si", 0.3333, 0.8333, 0.1033], ["Si", 0.1667, 1.0, 0.1033], ["Si", 0.3333, 0.3333, 0.1033], ["Si", 0.5, 0.6667, 0.1033], ["Si", 0.5, 0.1667, 0.1033], ["Si", 0.6667, 0.5, 0.1033], ["Si", 0.8333, 0.8333, 0.1033], ["Si", 0.6667, 1.0, 0.1033], ["Si", 0.8333, 0.3333, 0.1033], ["Si", 0.0, 0.6667, 0.1033], ["Si", 0.0, 0.1667, 0.1033], ["C", 0.1667, 0.6667, 0.1162], ["C", 0.3333, 0.0, 0.1162], ["C", 0.1667, 0.1667, 0.1162], ["C", 0.3333, 0.5, 0.1162], ["C", 0.5, 0.8333, 0.1162], ["C", 0.5, 0.3333, 0.1162], ["C", 0.6667, 0.6667, 0.1162], ["C", 0.8333, 0.0, 0.1162], ["C", 0.6667, 0.1667, 0.1162], ["C", 0.8333, 0.5, 0.1162], ["C", 0.0, 0.8333, 0.1162], ["C", 0.0, 0.3333, 0.1162], ["Si", 0.1667, 0.6667, 0.1549], ["Si", 0.3333, 0.0, 0.1549], ["Si", 0.1667, 0.1667, 0.1549], ["Si", 0.3333, 0.5, 0.1549], ["Si", 0.5, 0.8333, 0.1549], ["Si", 0.5, 0.3333, 0.1549], ["Si", 0.6667, 0.6667, 0.1549], ["Si", 0.8333, 0.0, 0.1549], ["Si", 0.6667, 0.1667, 0.1549], ["Si", 0.8333, 0.5, 0.1549], ["Si", 0.0, 0.8333, 0.1549], ["Si", 0.0, 0.3333, 0.1549], ["C", 1.0, 0.5, 0.1677], ["C", 0.1667, 0.8333, 0.1677], ["C", 0.0, 0.0, 0.1677], ["C", 0.1667, 0.3333, 0.1677], ["C", 0.3333, 0.6667, 0.1677], ["C", 0.3333, 0.1667, 0.1677], ["C", 0.5, 0.5, 0.1677], ["C", 0.6667, 0.8333, 0.1677], ["C", 0.5, 1.0, 0.1677], ["C", 0.6667, 0.3333, 0.1677], ["C", 0.8333, 0.6667, 0.1677], ["C", 0.8333, 0.1667, 0.1677], ["Si", 1.0, 0.5, 0.2065], ["Si", 0.1667, 0.8333, 0.2065], ["Si", 0.0, 0.0, 0.2065], ["Si", 0.1667, 0.3333, 0.2065], ["Si", 0.3333, 0.6667, 0.2065], ["Si", 0.3333, 0.1667, 0.2065], ["Si", 0.5, 0.5, 0.2065], ["Si", 0.6667, 0.8333, 0.2065], ["Si", 0.5, 1.0, 0.2065], ["Si", 0.6667, 0.3333, 0.2065], ["Si", 0.8333, 0.6667, 0.2065], ["Si", 0.8333, 0.1667, 0.2065], ["C", 0.1667, 0.6667, 0.2194], ["C", 0.3333, 0.0, 0.2194], ["C", 0.1667, 0.1667, 0.2194], ["C", 0.3333, 0.5, 0.2194], ["C", 0.5, 0.8333, 0.2194], ["C", 0.5, 0.3333, 0.2194], ["C", 0.6667, 0.6667, 0.2194], ["C", 0.8333, 0.0, 0.2194], ["C", 0.6667, 0.1667, 0.2194], ["C", 0.8333, 0.5, 0.2194], ["C", 0.0, 0.8333, 0.2194], ["C", 0.0, 0.3333, 0.2194], ["H", 0.1667, 0.6667, 0.2414], ["H", 0.3333, 0.0, 0.2414], ["H", 0.1667, 0.1667, 0.2414], ["H", 0.3333, 0.5, 0.2414], ["H", 0.5, 0.8333, 0.2414], ["H", 0.5, 0.3333, 0.2414], ["H", 0.6667, 0.6667, 0.2414], ["H", 0.8333, 0.0, 0.2414], ["H", 0.6667, 0.1667, 0.2414], ["H", 0.8333, 0.5, 0.2414], ["H", 0.0, 0.8333, 0.2414], ["H", 0.0, 0.3333, 0.2414], ["O", 0.3867, 0.6017, 0.6502], ["O", 0.848, 0.7868, 0.9182], ["Ba", 0.0178, 0.6939, 0.6327], ["Ge", 0.8963, 0.597, 0.7932], ["Ge", 0.949, 0.3349, 0.6193], ["O", 0.8221, 0.3514, 0.6421], ["Ge", 0.8295, 0.4506, 0.8427], ["O", 0.9974, 0.9916, 0.9678], ["Ge", 0.5852, 0.2799, 0.8901], ["Ba", 0.3032, 0.9401, 0.9286], ["Ba", 0.6206, 0.928, 0.895], ["Ge", 0.091, 0.146, 0.6283], ["O", 0.6749, 0.1876, 0.8952], ["O", 0.9508, 0.1835, 0.6392], ["O", 0.9477, 0.3633, 0.6961], ["O", 0.0747, 0.4778, 0.7467], ["O", 0.2336, 0.6098, 0.6997], ["Ba", 0.6468, 0.9788, 0.6328], ["O", 0.1084, 0.4752, 0.6375], ["O", 0.0027, 0.555, 0.8133], ["O", 0.7692, 0.2727, 0.8296], ["O", 0.4938, 0.4862, 0.9655], ["O", 0.5615, 0.0735, 0.7881], ["O", 0.959, 0.4898, 0.8677], ["Ge", 0.3144, 0.1357, 0.8278], ["O", 0.1453, 0.3446, 0.5947], ["O", 0.7067, 0.6839, 0.644], ["O", 0.6076, 0.9692, 0.8399], ["O", 0.0192, 0.0332, 0.5981], ["O", 0.1877, 0.1146, 0.8535], ["O", 0.8593, 0.027, 0.9293], ["O", 0.6718, 0.3493, 0.9674], ["O", 0.3952, 0.1635, 0.8931], ["O", 0.6518, 0.3286, 0.5943], ["Ba", 0.1963, 0.7432, 0.8546], ["O", 0.3475, 0.7481, 0.8979], ["O", 0.3492, 0.7182, 0.7649], ["Ba", 0.5685, 0.5804, 0.8499], ["O", 0.0672, 0.8186, 0.8872], ["O", 0.338, 0.4735, 0.7347], ["O", 0.8299, 0.6925, 0.9665], ["O", 0.9747, 0.7569, 0.772], ["O", 0.2331, 0.9847, 0.8082], ["O", 0.513, 0.513, 0.5957], ["Ge", 0.3926, 0.4173, 0.7917], ["O", 0.504, 0.0222, 0.5947], ["Ge", 0.9694, 0.9074, 0.8915], ["Ge", 0.7813, 0.3126, 0.6766], ["O", 0.1467, 0.8134, 0.9664], ["O", 0.0288, 0.505, 0.9658], ["Ge", 0.2521, 0.5355, 0.7584], ["O", 0.5887, 0.3935, 0.9191], ["O", 0.5326, 0.5907, 0.7977], ["O", 0.7119, 0.4008, 0.6945], ["O", 0.7015, 0.9866, 0.7301], ["O", 0.3175, 0.3866, 0.886], ["O", 0.8496, 0.9219, 0.8697], ["Ba", 0.9483, 0.0934, 0.6958], ["O", 0.7663, 0.7141, 0.7267], ["O", 0.4911, 0.9848, 0.9649], ["Ge", 0.5778, 0.9732, 0.706], ["O", 0.1679, 0.8357, 0.596], ["Ge", 0.3347, 0.706, 0.6704], ["Ba", 0.5716, 0.5545, 0.687], ["O", 0.5178, 0.819, 0.6845], ["Ge", 0.0594, 0.5271, 0.713], ["Ba", 0.9077, 0.5579, 0.9267], ["Ge", 0.2635, 0.4813, 0.6225], ["Ba", 0.6234, 0.8536, 0.7762], ["Ge", 0.5972, 0.1068, 0.823], ["O", 0.9723, 0.4788, 0.5951], ["O", 0.3453, 0.1715, 0.5951], ["Ba", 0.9264, 0.2136, 0.8693], ["O", 0.6988, 0.1191, 0.6823], ["O", 0.3729, 0.324, 0.8225], ["Ba", 0.3147, 0.0704, 0.6758], ["O", 0.3304, 0.6343, 0.5979], ["O", 0.231, 0.4233, 0.787], ["O", 0.0784, 0.0291, 0.6547], ["O", 0.5161, 0.1601, 0.6431], ["O", 0.1321, 0.2959, 0.9648], ["O", 0.2574, 0.3154, 0.6365], ["O", 0.4318, 0.2954, 0.7113], ["Ge", 0.84, 0.8637, 0.9496], ["O", 0.478, 0.1528, 0.8409], ["O", 0.1424, 0.1423, 0.7305], ["Ge", 0.3095, 0.2924, 0.7345], ["Ge", 0.8755, 0.6597, 0.7404], ["Ge", 0.5219, 0.3467, 0.9524], ["Ba", 0.2675, 0.9116, 0.7619], ["Ge", 0.256, 0.204, 0.8851], ["O", 0.6734, 0.4234, 0.8666], ["Ge", 0.6705, 0.6615, 0.6101], ["O", 0.8212, 0.6641, 0.5943], ["O", 0.007, 0.6609, 0.7176], ["O", 0.0087, 0.3248, 0.9174], ["Ge", 0.5014, 0.1782, 0.6091], ["O", 0.6739, 0.8285, 0.9659], ["O", 0.1058, 0.0867, 0.9054], ["Ba", 0.6156, 0.2551, 0.7428], ["O", 0.8293, 0.187, 0.5954], ["O", 0.3635, 0.1886, 0.9644], ["O", 0.7724, 0.5573, 0.8212], ["O", 0.3983, 0.2968, 0.7671], ["Ba", 0.2759, 0.5247, 0.9273], ["O", 0.4428, 0.0029, 0.7182], ["O", 0.2754, 0.816, 0.6583], ["Ge", 0.9626, 0.2029, 0.944], ["O", 0.8309, 0.1835, 0.9678], ["O", 0.7991, 0.5006, 0.7628], ["O", 0.6698, 0.8164, 0.5955]]}, "definitions": "The barrier for holes is the channel's valence edge less the insulator's, and that for electrons is the insulator's conduction edge less the channel's. By our own rule, the glass's valence edge passes over one filled level for every 20 anions, which in oxides usually puts it 0.2 to 0.7 eV under the highest, and with nitrogen can put it further. Its conduction edge passes over up to as many empty levels that are spread over fewer than ten atoms.", "run_times": ["r²SCAN and HSE06 on the channel's crystal (8 atoms): 8 s on 16 vCPUs (Intel Xeon).", "melt, quench and vibrations of the glass with PET-MAD, 6 runs (104 atoms): 1,744 to 1,913 s each on 4 vCPUs (AMD EPYC).", "r²SCAN relaxation of the glass in the DFT code, 6 runs (104 atoms): 133 to 1,072 s each on 16 vCPUs (AMD EPYC, Intel Xeon).", "levels of the glass in the DFT code, once with HSE06 and twice with dielectric-dependent PBE0, 6 runs (104 atoms): 379 to 655 s each on 16 vCPUs (AMD EPYC, Intel Xeon).", "melt and quench of the insulator on the channel with PET-MAD, 10 runs (279 atoms): 696 to 2,069 s each on 16 vCPUs (AMD EPYC, Intel Xeon).", "r²SCAN relaxation of the stack in the DFT code, 10 runs (375 atoms): 301 to 569 s each on 16 vCPUs (AMD EPYC, Intel Xeon)."]}